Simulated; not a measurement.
{"formula": "Sr6Cu(CN2)2N3", "space_group": "P2_1/c", "property": "Seebeck coefficient against doping and temperature", "of": {"carriers": "electrons"}, "method": {"name": "Boltzmann equation at a constant relaxation time, on r²SCAN's bands with spin–orbit coupling", "program": "The DFT code and BoltzTraP2 26.3.1", "known_error": "In our only tests with gaps over 1 eV in r²SCAN, on three oxides and TiCoSb, whose gaps reach 2.2 eV, it fell short of all 14 measured coefficients, typically by a third. Our checks add no k-points between the lines that a note describes, so a value can occasionally be off by several times what they show, above all where many bands cross near an edge, as in a supercell."}, "notes": ["Each mass is that of one parabolic band with as many electrons and the same conductivity or Seebeck coefficient.", "The values without an axis are for grains of all orientations side by side. In so low a symmetry the axes are the conductivity's principal ones, which are found anew at each doping and temperature.", "While one sign of carrier conducts, the coefficient depends on how the relaxation time changes with energy, and not on its length. The second set of values has scattering in proportion to the density of states, which in doped crystals missed measurements by more, nearly always falling short, and sometimes had the wrong sign.", "The highest power factor is sought among the dopings of 10¹⁷ to 10²¹ per cm³ that give the coefficient the carriers' own sign, and leave the Fermi level within 0.5 eV of the gap.", "Doping only moves the Fermi level in the static crystal's bands, which is crude at 10²¹ per cm³. Phonon drag and polarons are left out, and whether the crystal can be so doped or so heated isn't calculated.", "The remaining notes are on the crystal's structure and ground state.", "The gap in r²SCAN is typically 20 to 30% too narrow, by our tests."], "structure": {"cell": {"a": 3.847, "b": 9.885, "c": 14.662, "beta": 92.04}, "sites": [["Sr", "4e", 0.0075, 0.0723, 0.6092], ["Sr", "4e", 0.467, 0.2458, 0.4446], ["Sr", "4e", 0.4683, 0.1022, 0.1666], ["Cu", "2a", 0, 0, 0], ["C", "4e", 0.1703, 0.7282, 0.7165], ["N", "2d", 0.5, 0, 0.5], ["N", "4e", 0.0142, 0.6683, 0.1924], ["N", "4e", 0.021, 0.6706, 0.4445], ["N", "4e", 0.3554, 0.6327, 0.7416]], "relaxed_in": "r²SCAN", "starting_structure": "a calculated one from the Open Quantum Materials Database"}, "values": {"net_doping_per_cm3": [1e+18, 1e+19, 1e+20, 1e+21], "seebeck_coefficient_microvolt_per_K": {"300 K": [-532, -338, -167, -49], "600 K": [-643, -445, -254, -93], "900 K": [-696, -499, -304, -125]}, "seebeck_coefficient_with_scattering_by_density_of_states_microvolt_per_K": {"300 K": [-455, -260, -95, -32], "600 K": [-568, -371, -188, -68], "900 K": [-635, -438, -247, -93]}, "seebeck_coefficient_by_axis_microvolt_per_K": {"best conducting": {"300 K": [-533, -338, -167, -55], "600 K": [-645, -447, -257, -94], "900 K": [-696, -500, -304, -121]}, "second": {"300 K": [-538, -343, -171, -36], "600 K": [-640, -442, -249, -84], "900 K": [-692, -494, -298, -123]}, "third": {"300 K": [-503, -309, -148, -60], "600 K": [-643, -446, -262, -120], "900 K": [-717, -520, -327, -155]}}, "conductivity_over_relaxation_time_1e18_per_ohm_m_s": {"300 K": [0.028, 0.27, 2.6, 20], "600 K": [0.024, 0.24, 2.3, 19], "900 K": [0.021, 0.21, 2.1, 18]}, "conductivity_over_relaxation_time_by_axis_1e18_per_ohm_m_s": {"best conducting": {"300 K": [0.048, 0.47, 4.4, 36], "600 K": [0.041, 0.41, 4.0, 35], "900 K": [0.038, 0.37, 3.7, 33]}, "second": {"300 K": [0.028, 0.28, 2.7, 20], "600 K": [0.025, 0.25, 2.4, 19], "900 K": [0.022, 0.22, 2.1, 18]}, "third": {"300 K": [0.0065, 0.064, 0.51, 4.2], "600 K": [0.0049, 0.049, 0.46, 4.4], "900 K": [0.0047, 0.046, 0.46, 4.6]}}, "undoped_seebeck_coefficient_microvolt_per_K": {"900 K": -789}, "undoped_seebeck_coefficient_with_scattering_by_density_of_states_microvolt_per_K": {"900 K": -855}, "undoped_seebeck_coefficient_by_axis_microvolt_per_K": {"best conducting": {"900 K": -724}, "second": {"900 K": -885}, "third": {"900 K": -916}}, "undoped_conductivity_over_relaxation_time_1e18_per_ohm_m_s": {"900 K": 0.0014}, "undoped_conductivity_over_relaxation_time_by_axis_1e18_per_ohm_m_s": {"best conducting": {"900 K": 0.0026}, "second": {"900 K": 0.0014}, "third": {"900 K": 0.0003}}, "undoped_carriers_of_each_sign_per_cm3": {"900 K": 6.3e+16}, "fermi_level_above_the_conduction_band_bottom_eV": {"300 K": [-0.09, -0.03, 0.05, 0.21], "600 K": [-0.25, -0.13, 0.0, 0.2], "900 K": [-0.43, -0.25, -0.07, 0.18]}, "conductivity_mass_in_electron_masses": {"300 K": [1.0, 1.0, 1.1, 1.4], "600 K": [1.2, 1.2, 1.2, 1.5], "900 K": [1.3, 1.3, 1.4, 1.5]}, "seebeck_mass_in_electron_masses": {"300 K": [1.4, 1.4, 1.5, 1.6], "600 K": [1.6, 1.6, 1.6, 1.7], "900 K": [1.6, 1.6, 1.6, 1.6]}, "highest_power_factor_over_relaxation_time_1e10_W_per_m_K2_s": {"300 K": 7.9, "600 K": 20, "900 K": 30}, "doping_at_that_power_factor_per_cm3": {"300 K": 2e+20, "600 K": 4e+20, "900 K": 6e+20}, "seebeck_coefficient_at_that_power_factor_microvolt_per_K": {"300 K": -117, "600 K": -149, "900 K": -161}, "gap_of_these_bands_eV": 1.5}, "ground_state": {"method": "r²SCAN", "program": "dft", "energy_above_hull_meV_per_atom": 0, "magnetic_order": "none"}, "notes_on_the_results": {"notes": ["The bands have a gap of 1.50 eV, against a gap of 1.50 eV without spin–orbit coupling.", "The sums count the calculated bands' states within 1.2 eV of the band edges, with BoltzTraP2's limit on the Fermi function's argument (fd._FD_XMAX) set to 60. For the second set, our script finds the mean squared velocity at each energy in bins of 0.005 meV, on up to eight randomly shifted k-meshes.", "BoltzTraP2 interpolated the bands from 570 k-points that symmetry leaves distinct, and misses further points near the edges by about 1 meV. The crystal's lattice planes lie up to 14.7 Å apart, so each k-point near a band edge was put on a line of 16 across the zone, at right angles to those planes. As a check, the sums were repeated with lines of half as many, and with a Fourier series that is smoother from one line to the next, each time with other random shifts. That changes the given tables of Seebeck coefficients and conductivities by 4% or less, with a coefficient's size taken as at least 86 μV/K and at most 500.", "The undoped values hang on the gap, and the coefficient above all on the assumption that electrons and holes have the same relaxation time. At 900 K they hold only for a perfect crystal, since a real one's defects can outnumber so few carriers. At 300 and 600 K so few carriers cross the gap that they aren't given."]}, "run_times": {"this_property": ["r²SCAN+SOC single point with band energies, 3 runs (32 atoms, 20 k-points): from 60 s (bands at 31 k-points) to 4.0 min (bands at 90 k-points) on 16 vCPUs (Intel Xeon), summing to 6.0 min.", "r²SCAN+SOC single point with band energies, 3 runs (32 atoms, 20 k-points, bands at 153 k-points): 2.7 to 11 min each on 16 vCPUs (Intel Xeon), summing to 19 min.", "BoltzTraP2, band interpolation and Boltzmann transport, 3 runs (32 atoms, 18 bands): from 17 s (290 irreducible k-points) to 27 s (570 irreducible k-points) on 4 vCPUs (AMD EPYC), summing to 69 s.", "Together these used 6.6 vCPU-hours."]}}